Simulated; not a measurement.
{"formula": "TbS", "space_group": "Fm-3m", "property": "phonon spectrum", "method": {"name": "harmonic phonons by finite displacements in r²SCAN", "program": "Our DFT code for the forces and phonopy 4.13 for the interpolation, with our own scripts for the force constants and sums", "known_error": "In our tests on crystals that r²SCAN makes metals without moments, the entropy at 298 K was typically 2% from the measured one and at worst 13% too low (13 crystals), the highest optical frequency at Γ, without any longitudinal shift, typically 4% and at worst 14% (14), and the zone's boundary wasn't tested."}, "notes": ["The force constants are from frozen waves at 8 distinct wavevectors, on a superlattice that is at least 15 Å across.", "The electrons are smeared by 0.15 eV, which weakens any anomaly that comes from the Fermi surface.", "The sums over the modes are given whether or not the crystal survives to each temperature, and leave out anharmonicity, thermal expansion and the electrons' part.", "The sums also lack the part of the 4f electrons that are held in the core.", "The k-points can move a metal's low modes far: in our tests a denser mesh raised one by half in one metal, and made a large imaginary one real in another.", "An instability that the Fermi surface causes between the calculated wavevectors could be missed, as could a weak one to a uniform strain.", "The Debye temperature is that of a Debye spectrum with the same mean frequency, and can lie far from the usual one, which rests on the sound waves.", "The dispersion's lines are in the reciprocal axes of the conventional cell, and run from Γ up to the wave that doubles the primitive cell. A point with * is interpolated, which is least sure for the lowest branches, and can make a real mode imaginary.", "Our tests of these vibrations against measurement had no crystal with a partly filled 4f shell in the core.", "The remaining notes are on the crystal's structure and ground state.", "Tb is calculated as trivalent, with its 4f electrons held in the core, so their moment and levels are left out. Its PAW file is pslibrary's, regenerated with an added f projector that was set by agreement with VASP."], "values": {"has_imaginary_modes": false, "highest_frequency_cm-1": 301, "optical_frequencies_at_gamma_cm-1": [277, 277, 277], "frequencies_at_zone_boundary_cm-1": {"L": [72, 105, 105, 280, 280, 301], "X": [79, 79, 83, 277, 277, 286]}, "dispersion_cm-1": {"(ζ, 0, 0)": {"ζ = 0": [0, 0, 0, 277, 277, 277], "ζ = 1/4*": [30, 30, 76, 277, 277, 285], "ζ = 1/2": [58, 58, 98, 274, 274, 292], "ζ = 3/4*": [76, 76, 82, 276, 276, 291], "ζ = 1": [79, 79, 83, 277, 277, 286]}, "(ζ, ζ, 0)": {"ζ = 0": [0, 0, 0, 277, 277, 277], "ζ = 1/4*": [47, 68, 87, 276, 283, 284], "ζ = 1/2": [74, 91, 99, 272, 285, 293], "ζ = 3/4*": [71, 91, 92, 280, 283, 286], "ζ = 1": [79, 79, 83, 277, 277, 286]}, "(ζ, ζ, ζ)": {"ζ = 0": [0, 0, 0, 277, 277, 277], "ζ = 1/8*": [40, 40, 59, 279, 280, 280], "ζ = 1/4": [75, 75, 92, 283, 283, 284], "ζ = 3/8*": [87, 98, 98, 281, 281, 295], "ζ = 1/2": [72, 105, 105, 280, 280, 301]}}, "density_of_states": {"bin_width_cm-1": 20, "percent_of_modes": [0, 1, 2, 15, 30, 2, 0, 0, 0, 0, 0, 0, 0, 18, 32, 0]}, "mean_frequency_cm-1": 183, "mean_frequency_by_element_cm-1": {"Tb": 96, "S": 271}, "debye_temperature_of_the_mean_frequency_K": 352, "widest_gap_cm-1": 167, "branch_groups": [{"branches": 3, "range_cm-1": [0, 105], "kinetic_energy_percent": {"Tb": 94}}, {"branches": 3, "range_cm-1": [272, 301], "kinetic_energy_percent": {"S": 94}}], "zero_point_energy_meV_per_atom": 34.1, "vibrational_free_energy_meV_per_atom": {"50 K": 33, "100 K": 29, "200 K": 10, "298 K": -20, "600 K": -154, "1000 K": -391}, "vibrational_entropy_J_per_K_mol_atoms": {"50 K": 4.4, "100 K": 12.2, "200 K": 24.8, "298 K": 33.6, "600 K": 50.3, "1000 K": 62.9}, "isochoric_heat_capacity_J_per_K_mol_atoms": {"50 K": 8.1, "100 K": 14.7, "200 K": 21.0, "298 K": 23.0, "600 K": 24.4, "1000 K": 24.8}, "isochoric_specific_heat_at_298_K_J_per_g_K": 0.241, "mean_on_site_force_constant_N_per_m": {"Tb": 107, "S": 144}, "rms_displacement_along_one_axis_at_298_K_Å": {"Tb": 0.084, "S": 0.078}, "rms_displacement_along_one_axis_at_0_K_Å": {"Tb": 0.035, "S": 0.047}}, "structure": {"cell": {"a": 5.538}, "sites": [["Tb", "4a", 0, 0, 0], ["S", "4b", 0.5, 0.5, 0.5]], "relaxed_in": "r²SCAN", "starting_structure": "a measured one from the Crystallography Open Database"}, "ground_state": {"method": "r²SCAN", "program": "our DFT code", "energy_above_hull_meV_per_atom": 0, "magnetic_order_without_4f_moments": "none"}, "notes_on_the_results": {"notes": ["The zone's boundary is listed only where a wave doubles the cell. The softest mode there has 100% of its kinetic energy on Tb, and moves the atoms mostly along the wavevector. Tb moves furthest."]}, "run_times": {"this_property": ["Our DFT code, r²SCAN single point (2 atoms, 6,912 k-points): 6 s on 4 vCPUs (Intel Xeon).", "Our DFT code, r²SCAN single point, 11 runs: from 22 s (2 atoms, 6,912 k-points) to 86 s (8 atoms, 1,728 k-points) on 16 vCPUs, summing to 7.9 min.", "phonopy, phonon spectrum and thermal properties from given force constants (2 atoms): 2 s on 4 vCPUs (AMD EPYC).", "phonopy, phonon density of states from given force constants (2 atoms): 1 s on 4 vCPUs (AMD EPYC).", "phonopy, phonon dispersion from given force constants (2 atoms): 2 s on 4 vCPUs (AMD EPYC).", "Together these used 2.1 vCPU-hours."]}}